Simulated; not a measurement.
{"formula": "Ta6FeAs2", "space_group": "P-62m", "property": "electric field gradients and quadrupole couplings", "method": {"name": "r²SCAN", "program": "dft", "known_error": "In our tests on 74 crystals, none a known magnet or with a U, 83 quadrupole couplings lay typically 10% from the measured ones, but small ones can be far off, and in four salts with nearly degenerate d orbitals Fe's Mössbauer splittings were mostly 1.6 to 3 times too large."}, "notes": ["The gradients are for atoms at rest. Vzz is the tensor's principal value of largest size. A coupling is the size of eQVzz/h, for the isotope's tabulated quadrupole moment Q (Stone, IAEA, INDC(NDS)-0833, 2021). A site's number counts its element's sites in the structure's order.", "Spin–orbit coupling is left out, which can move the gradients at and beside Ta. In our tests it moved some heavy elements' by next to nothing, and Bi's in Bi₂Se₃ by over half.", "The gradients are those of the magnetic state, whose order, uneven filling of the orbitals or slight distortion can give a site a gradient or an asymmetry that the structure's symmetry forbids. Where it makes a site's atoms differ, the largest is given. An NQR line leaves out the hyperfine field of that order, which would split it.", "The remaining notes are on the crystal's structure and ground state.", "r²SCAN puts the magnetic metals Cr, Fe and Co too low in energy beside many of their compounds, so one that has been made can seem unstable, most of all where that element is among its competing phases."], "caution": "Some of these results are doubtful; see the notes after them.", "structure": {"cell": {"a": 7.052, "c": 3.414}, "sites": [["Ta", "3f", 0.4086, 0, 0], ["Ta", "3g", 0.7516, 0, 0.5], ["Fe", "1a", 0, 0, 0], ["As", "2d", "1/3", "2/3", 0.5]], "relaxed_in": "r²SCAN", "starting_structure": "a calculated one from the Alexandria database"}, "values": {"sites": {"Ta1": {"Vzz_1e21_V_per_m2": -27.5, "asymmetry": 0.76, "isotope": "181Ta", "quadrupole_coupling_size_MHz": 2110, "highest_NQR_line_MHz": 424}, "Ta2": {"Vzz_1e21_V_per_m2": 12.6, "asymmetry": 0.06, "isotope": "181Ta", "quadrupole_coupling_size_MHz": 967, "highest_NQR_line_MHz": 207}, "Fe": {"Vzz_1e21_V_per_m2": -0.94, "asymmetry": 0.0}, "As": {"Vzz_1e21_V_per_m2": -0.03}}}, "ground_state": {"method": "r²SCAN", "program": "dft", "energy_above_hull_meV_per_atom": 76, "magnetic_order": "antiferromagnetic", "kind_of_order_is_decided_in_this_method": false}, "notes_on_the_results": {"notes": ["At As, a coarser mesh of k-points changes the gradient by 30%.", "By Löwdin's projections, As's p orbital along the axis of Vzz holds 1.23 electrons, and the two across it 1.24 each on average. These counts move charge from anions to cations, so they compare only between sites with like neighbours, and to about 0.03 electron. In our tests an imbalance of under 0.2 electron followed the gradient poorly.", "At Ta1, Ta2 and Fe, a coarser mesh of k-points may change the gradient by up to a quarter, or by 0.04 × 10²¹ V/m² where it is small.", "At As the asymmetry comes out as 0.00, with Vzz along c, and 75As's coupling and highest NQR line as 0.254 and 0.127 MHz. Only Vzz is given as a value, and it shows only that the gradient is near zero, since in a metal so small a one may be mostly the k-mesh's noise.", "The remaining notes are on the crystal's structure and ground state.", "The magnetic order is undecided, since the lowest states are too close to rank with confidence. DFT often gives a metal weak moments that the real one lacks, so this one's may not be real."]}, "run_times": {"this_property": ["r²SCAN single point with electric field gradients, 2 runs (18 atoms, spin-polarised): 60 s (392 k-points) and 99 s (810 k-points) on 16 vCPUs (AMD EPYC).", "r²SCAN single point (18 atoms, 392 k-points, spin-polarised): 71 s on 16 vCPUs (AMD EPYC).", "Together these used 61 vCPU-minutes."]}}